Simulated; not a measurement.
{"formula": "MnHfSnO6", "space_group": "P4_2nm", "property": "effective masses", "method": {"name": "r²SCAN+U without spin–orbit coupling or phonons, as the bare bands' conductivity masses, averaged over each edge's carriers at 300 K", "program": "The DFT code and BoltzTraP2 26.3.1", "known_error": "We have no test on magnets, whose masses depend strongly on the functional and the U."}, "notes": ["A carrier's mass is the harmonic mean over directions.", "The distance to the next band is the least at one k-point, among the states within 0.1 eV of the edge.", "The moments are held in their order, which a real crystal may have lost at 300 K. Another order, even of nearly the same energy, can halve or double a heavy mass.", "These masses can depend strongly on the U, and with the same U two codes differed by a quarter in one of our tests. Real carriers in such a crystal may hop as small polarons, which are left out.", "The remaining notes are on the crystal's structure and ground state.", "In our tests on oxides, the gap in r²SCAN with a U missed measured ones by 0.5 eV on average, and was about as often too wide as too narrow.", "r²SCAN+U can choose the wrong magnetic order, or give one to a crystal that really has none."], "caution": "Some of these results are doubtful; see the notes after them.", "values": {"electron_mass_mₑ": 1.2, "electron_masses_by_direction_mₑ": {"in the ab plane": 0.87, "along c": 4.4}, "electron_density_of_states_mass_mₑ": 1.3, "effective_density_of_conduction_states_at_300_K_per_cm3": 3.8e+19, "distance_to_the_next_conduction_band_of_its_spin_eV": 0.03, "hole_mass_mₑ": 1.9, "hole_masses_by_direction_mₑ": {"in the ab plane": 1.8, "along c": 2.0}, "hole_density_of_states_mass_mₑ": 1.8, "effective_density_of_valence_states_at_300_K_per_cm3": 6.1e+19, "distance_to_the_next_valence_band_of_its_spin_eV": 0.27}, "structure": {"cell": {"a": 4.677, "c": 9.297}, "sites": [["Mn", "2a", 0, 0, 0], ["Hf", "2a", 0, 0, 0.3328], ["Sn", "2a", 0, 0, 0.6656], ["O", "4c", 0.1894, 0.1894, 0.1562], ["O", "4c", 0.1868, 0.1868, 0.8428], ["O", "4c", 0.2096, 0.2096, 0.4996]], "relaxed_in": "r²SCAN+U (U = 1.7 eV on Mn)", "starting_structure": "a calculated one from the Alexandria database"}, "ground_state": {"method": "r²SCAN+U", "program": "dft", "energy_above_hull_meV_per_atom": 72, "magnetic_order": "antiferromagnetic"}, "notes_on_the_results": {"notes": ["The gap of these bands, 1.62 eV, is well under HSE06's, 2.77, but HSE06 can overstate the gaps of such compounds, so either may be the nearer.", "The magnetic cell is twice as large as the crystal's primitive cell. That folds the bands, so the next band can be the same one, brought from another wavevector."]}, "run_times": {"this_property": ["r²SCAN+U single point with band energies, 6 runs (36 atoms, 100 k-points, spin-polarised): from 37 s (bands at 6 k-points) to 4.9 min (bands at 320 k-points) on 16 vCPUs, summing to 17 min.", "BoltzTraP2, band interpolation and Boltzmann transport (36 atoms, 10 bands, 251 irreducible k-points): 9 s on 4 vCPUs (AMD EPYC).", "Together these used 4.7 vCPU-hours."]}}